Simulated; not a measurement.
{"formula": "C10H24N2O4", "space_group": "C2/m", "property": "electric field gradients and quadrupole couplings", "method": {"name": "r²SCAN+rVV10", "program": "dft", "known_error": "In our tests on 74 crystals, 83 quadrupole couplings of various elements lay typically 10% from the measured ones, and within 25% four times in five, though small ones can be far off."}, "notes": ["The gradients are for atoms at rest. Vzz is the tensor's principal value of largest size. A coupling is the size of eQVzz/h, for the isotope's tabulated quadrupole moment Q (Stone, IAEA, INDC(NDS)-0833, 2021). A site's number counts its element's sites in the structure's order.", "Our tests had no ²H, and no ¹⁴N in a molecule. Where water or a CH₃, NH₃ or NH₄ group turns, a measured coupling is an average, and can be far smaller.", "The remaining notes are on the crystal's structure and ground state.", "In a crystal of molecules, the gap in r²SCAN+rVV10 was typically 35 to 45% narrower than by G₀W₀ in our tests."], "values": {"sites": {"C1": {"Vzz_1e21_V_per_m2": 3.77, "asymmetry": 0.25}, "C2": {"Vzz_1e21_V_per_m2": 3.26, "asymmetry": 0.01}, "C3": {"Vzz_1e21_V_per_m2": 0.74, "asymmetry": 0.32}, "C4": {"Vzz_1e21_V_per_m2": 0.69, "asymmetry": 0.38}, "H1": {"Vzz_1e21_V_per_m2": 2.66, "asymmetry": 0.11, "isotope": "2H", "quadrupole_coupling_size_MHz": 0.184, "highest_NQR_line_MHz": 0.143}, "H2": {"Vzz_1e21_V_per_m2": 2.82, "asymmetry": 0.03, "isotope": "2H", "quadrupole_coupling_size_MHz": 0.195, "highest_NQR_line_MHz": 0.148}, "H3": {"Vzz_1e21_V_per_m2": 2.69, "asymmetry": 0.03, "isotope": "2H", "quadrupole_coupling_size_MHz": 0.186, "highest_NQR_line_MHz": 0.141}, "H4": {"Vzz_1e21_V_per_m2": 2.79, "asymmetry": 0.04, "isotope": "2H", "quadrupole_coupling_size_MHz": 0.192, "highest_NQR_line_MHz": 0.146}, "H5": {"Vzz_1e21_V_per_m2": 2.83, "asymmetry": 0.03, "isotope": "2H", "quadrupole_coupling_size_MHz": 0.195, "highest_NQR_line_MHz": 0.148}, "H6": {"Vzz_1e21_V_per_m2": 2.33, "asymmetry": 0.04, "isotope": "2H", "quadrupole_coupling_size_MHz": 0.161, "highest_NQR_line_MHz": 0.122}, "H7": {"Vzz_1e21_V_per_m2": 2.77, "asymmetry": 0.03, "isotope": "2H", "quadrupole_coupling_size_MHz": 0.191, "highest_NQR_line_MHz": 0.145}, "O": {"Vzz_1e21_V_per_m2": -12.9, "asymmetry": 0.42, "isotope": "17O", "quadrupole_coupling_size_MHz": 7.98, "highest_NQR_line_MHz": 2.32}, "N": {"Vzz_1e21_V_per_m2": 2.42, "asymmetry": 0.05, "Vzz_axis": "towards a neighbouring C", "isotope": "14N", "quadrupole_coupling_size_MHz": 1.2, "highest_NQR_line_MHz": 0.915}}}, "structure": {"cell": {"a": 11.184, "b": 7.644, "c": 8.585, "beta": 113.65}, "sites": [["C", "4g", 0, 0.1023, 0], ["C", "4i", 0.2612, 0, 0.725], ["C", "4i", 0.388, 0, 0.6984], ["C", "8j", 0.181, 0.1639, 0.6511], ["H", "4i", 0.2141, 0, 0.9388], ["H", "4i", 0.3665, 0, 0.5627], ["H", "8j", 0.0538, 0.3839, 0.2444], ["H", "8j", 0.0929, 0.1653, 0.6763], ["H", "8j", 0.153, 0.167, 0.5139], ["H", "8j", 0.1495, 0.3873, 0.0329], ["H", "8j", 0.2373, 0.2817, 0.707], ["O", "8j", 0.0902, 0.1758, 0.9729], ["N", "4i", 0.2972, 0, 0.9136]], "relaxed_in": "r²SCAN+rVV10", "starting_structure": "a measured one from the Crystallography Open Database"}, "ground_state": {"method": "r²SCAN+rVV10", "program": "dft", "energy_above_hull_meV_per_atom": 57, "magnetic_order": "none"}, "notes_on_the_results": {"notes": ["By Löwdin's projections, N's p orbital along the axis of Vzz holds 1.27 electrons, and the two across it 1.42 each on average. These counts move charge from anions to cations, so they compare only between sites with like neighbours, and to about 0.03 electron. In our tests an imbalance of under 0.2 electron followed the gradient poorly.", "The remaining notes are on the crystal's structure and ground state.", "Its volume ends 8% smaller and its cell's c ends 8% shorter than in the measured structure from which it began. The calculation leaves out thermal and zero-point expansion."]}, "run_times": {"this_property": ["r²SCAN+rVV10 single point with electric field gradients (40 atoms, 147 k-points): 10 s on 16 vCPUs (AMD EPYC).", "r²SCAN+rVV10 single point (40 atoms, 147 k-points): 20 s on 16 vCPUs (Intel Xeon).", "Together these used 8.0 vCPU-minutes."]}}